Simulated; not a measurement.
{"formula": "Mg2CdZn2Te5", "space_group": "I-4m2", "property": "point defect", "of": {"defect": "F on Te's site", "site": ["Te", "4f", 0, 0.5, 0.6456]}, "method": {"name": "r²SCAN+rVV10 supercell at one k-point, searched from several starting structures in PBEsol, corrected for its size, and set against HSE06's band edges", "program": "VASP 6.6.1, with our DFT code for the band edges and the permittivity, and pydefect 0.10.1 for the correction", "known_error": "Twenty donors' levels were 0.15 eV from measured ones on average, but the seven deeper than 0.1 eV were 0.4 off and the worst 1.4; formation energies were 0.5 eV off for Schottky and Frenkel pairs, nearly all in halides, and a like calculation of neutral oxygen vacancies was 0.8 eV off."}, "notes": ["Charges from +1 to −3 were calculated, in a supercell of 50 atoms whose images lie 9.9 Å apart. There, at one mean-value k-point, away from Γ, VASP relaxed 21 defect structures with PBEsol, and then, with r²SCAN+rVV10, the best at each charge that the defect held. A relaxation stops, often at its first step in the second functional, once it is predicted to gain under 4 meV more in the first or 8 meV in the second, and that gain is counted. One that runs out of steps may have up to 50 meV left. The size correction (after Kumagai and Oba) uses a static permittivity of 8.8 to 9.2 by axis. Of three sites it is on the one that is lowest at a charge of +1, by 0.28 and 1.44 eV in PBEsol. Its other charges were started only there, and on another site its levels may differ.", "F₂ is taken as no richer than at 1000 K and 1 bar, and all else is at 0 K.", "The remaining notes are on the crystal's structure and ground state.", "The gap in r²SCAN+rVV10 is typically 20 to 30% too narrow, by our tests.", "With spin–orbit coupling a gap in r²SCAN+rVV10 is usually too narrow, so it needn't be nearer the real one than the gap without."], "caution": "Some of these results are doubtful; see the notes after them.", "values": {"host_band_gap_eV": 2.33, "stable_charges": [1, -1], "transition_levels": [{"charges": "+1/-1", "above_valence_band_eV": 1.65, "below_conduction_band_eV": 0.68}], "formation_energy_with_fermi_level_at_valence_band_top_eV": {"+1": 0.44, "-1": 3.74, "-2": 6.55, "-3": 8.97}, "formation_energy_with_fermi_level_in_mid_gap_eV": 1.6, "growth_for_these_energies": {"favours_the_defect": "most", "chemical_potentials_from_elements_at_0_K_eV": {"F": -5.3, "Te": -1.03}, "in_equilibrium_with": ["the phases into which the crystal would decompose, in its place", "elemental Cd", "solid MgTe from the Materials Project", "solid ZnTe from the Materials Project", "solid MgF₂ from the Materials Project"]}}, "structure": {"cell": {"a": 4.446, "c": 31.845}, "sites": [["Mg", "4e", 0, 0, 0.1979], ["Cd", "2a", 0, 0, 0], ["Zn", "4e", 0, 0, 0.4005], ["Te", "2c", 0, 0.5, 0.25], ["Te", "4f", 0, 0.5, 0.0538], ["Te", "4f", 0, 0.5, 0.6456]], "relaxed_in": "r²SCAN+rVV10", "starting_structure": "a calculated one, made by putting other elements into a structure from the Materials Project or the Crystallography Open Database and relaxing it with the learned potential PET-OMat"}, "ground_state": {"method": "r²SCAN+rVV10", "program": "our DFT code", "energy_above_hull_meV_per_atom": 15, "magnetic_order": "none"}, "notes_on_the_results": {"notes": ["Aligned by the mean electrostatic potential, HSE06's valence-band top lies 0.26 eV below r²SCAN+rVV10's, and its conduction-band bottom 0.16 eV above r²SCAN+rVV10's, whose gap is 1.90 eV with the supercell's settings. These values leave out spin–orbit coupling, which narrows the ground state's gap by 0.26 eV. Unless it is said below, a deep level stays put while those edges move, so its depth changes by that edge's shift.", "The level (+1/−1) takes more than one electron at once (negative U), and there the charge 0 lies 0.29 eV higher with its electron self-trapped (and its self-interaction taken out).", "At a charge of +1, it has 2 Mg at 1.90 Å, where Te had 2 Zn at 2.66 Å and 2 Mg at 2.78 Å, and lies 1.1 Å off the site. At a charge of −1, it has 2 Mg at 1.90 Å, where Te had 2 Zn at 2.66 Å and 2 Mg at 2.78 Å, and lies 1.4 Å off the site, and one Zn atom has moved 1.6 Å off its site.", "At a charge of −3 it or the atoms near it can rearrange, but the best such structure that was found misses being stable by 0.58 eV where it comes nearest: it has 2 Mg at 1.90 Å, where Te had 2 Zn at 2.66 Å and 2 Mg at 2.78 Å, and lies 2.3 Å off the site, and 2 Zn atoms have moved 1.1 to 1.2 Å towards the defect's site.", "These energies put the crystal 15 meV per atom above its competing phases of other formulas, which is within the functional's error, so it is taken as level with them, which narrows the chemical potentials' range or fixes them.", "The following capture's numbers are only for information, and aren't settled, since one of its two states is never stable. At a charge of 0 the defect can capture a hole from the valence-band top, which frees 1.94 eV. The atoms then move, by 8.0 amu^½ Å in mass-weighted distance, and give 0.83 eV to phonons, so the emission peaks at 1.11 eV. Of that relaxation, 0.07 eV is the correction for the cell's size, mostly for the ions' polarisation beyond it. The motion and its forces are only those within the cell. By the forces that set off that motion, the phonons' mean energy is 15 meV, and so the Huang–Rhys factor is 54. That makes the band 0.27 eV wide at half its height in the cold, and 0.50 eV at 300 K. The two states' parabolas cross 0.37 eV up, which is the classical barrier to capture without light. Any error in HSE06's gap passes into these energies. This capture is at the level (+1/0), 1.94 eV above the valence-band top and 0.39 eV below the conduction-band bottom. That isn't among the levels above, since the state at a charge of 0 misses being stable by 0.29 eV where it comes nearest. In that state the electron traps itself. 41% of its orbital is on one Zn, with 29% in all on three Te nearby. The Zn's 3 bonds to Te, of 2.57 Å, lengthen by 0.15 Å. The Zn moves 0.90 Å relative to those neighbours.", "With the Fermi level at the valence-band top, the formation energy is 2.38 eV at a charge of 0. By these runs that charge is never stable.", "The size correction reaches 1.8 eV, so the energy at a charge of −3 is less sure. Only the nearest neighbours are listed, so longer bonds may be left out."]}, "run_times": {"this_property": ["Our DFT code, r²SCAN single point, 2 runs (10 atoms): 8 s (25 k-points) and 16 s (144 k-points) on 4 vCPUs (AMD EPYC).", "Our DFT code, r²SCAN single point with band energies, 5 runs (10 atoms): from 8 s (25 k-points, bands at 6 k-points) to 22 s (25 k-points, bands at 49 k-points) on 4 vCPUs (AMD EPYC), summing to 61 s.", "Our DFT code, HSE06 single point with band energies (10 atoms, 25 k-points, bands at 1 k-point): 42 s on 16 vCPUs (AMD EPYC).", "Our DFT code, r²SCAN DFPT Γ-point phonons, permittivity and Born charges with their ground state (10 atoms, 49 k-points, 200-point k-mesh for the density and further k-points of its own for the field's response): 72 s on 16 vCPUs (AMD EPYC).", "pydefect, finite-size charge corrections, 25 runs: 2 to 3 s each on 4 vCPUs (AMD EPYC), summing to 55 s.", "Its runs, timed or not, include those on the perfect crystal, and any on an element, but not those behind its hull of competing phases."]}}